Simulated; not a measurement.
{"formula": "Rb5KO3", "space_group": "P2/m", "property": "relaxed structure and formation energy", "method": {"name": "r²SCAN+rVV10", "program": "dft"}, "notes": ["The hull is built from a list of measured and predicted phases of these elements, in the same method. Most of those were relaxed by a learned potential and then loosely by DFT, which in a few left the potential's cell as it was.", "A label such as Rb1 counts that element's sites, in the structure's order.", "The formation energy is relative to bcc Rb, bcc K and O₂ molecules.", "The gap in r²SCAN+rVV10 is typically 20 to 30% too narrow, by our tests."], "caution": "Some of these results are doubtful; see the notes after them.", "values": {"formation_energy_eV_per_atom": -1.133, "energy_above_hull_meV_per_atom": 7, "cohesive_energy_eV_per_atom": 2.65, "band_gap_eV": 1.8, "gap_is_direct": false, "least_direct_gap_eV": 1.84, "density_g_per_cm3": 3.9, "volume_Å3_per_atom": 24.36, "magnetic_order": "none", "dimensions_of_bonding": 3, "is_polar": false, "nearest_neighbours_Å": {"K–O": 2.78, "Rb–O": 2.78}, "neighbours": {"Rb1, Rb2 and Rb3": "4 O at 2.78 to 2.97 Å [RbO₄ tetrahedron]", "Rb4 and Rb5": "4 O at 2.87 to 2.94 Å [RbO₄ tetrahedron]", "K": "4 O (1 at 2.78, 1 at 2.80 and 2 at 2.86 Å) [KO₄ tetrahedron]", "O1": "8 Rb (2 at 2.86, 4 at 2.87 and 2 at 2.95 Å) [ORb₈ cube]", "O2": "2 K at 2.80 Å and 6 Rb (4 at 2.87 and 2 at 2.92 Å) [OK₂Rb₆ cube]", "O3": "6 Rb at 2.78 to 2.97 Å and 2 K at 2.86 Å [ORb₆K₂ cube]", "O4": "1 K at 2.78 Å and 7 Rb at 2.86 to 2.94 Å [OKRb₇ cube]"}, "shortest_distances_of_other_pairs_Å": {"Rb–K": 3.29, "Rb–Rb": 3.31}, "lowest_mixture_of_other_formulas": [{"formula": "Rb2O", "space_group": "Fm-3m", "share_of_atoms": 0.667, "formation_energy_eV_per_atom": -1.123, "structure_is_from": "the Materials Project"}, {"formula": "RbKO", "space_group": "Pnma", "share_of_atoms": 0.333, "formation_energy_eV_per_atom": -1.174, "structure_is_by_analogy": true}], "energy_above_that_mixture_meV_per_atom": 7}, "structure": {"cell": {"a": 6.64, "b": 4.685, "c": 14.094, "beta": 90}, "sites": [["Rb", "2m", 0.2582, 0, 0.83], ["Rb", "2m", 0.242, 0, 0.1682], ["Rb", "2m", 0.2507, 0, 0.5016], ["Rb", "2n", 0.2332, 0.5, 0.3355], ["Rb", "2n", 0.2505, 0.5, -0.0012], ["K", "2n", 0.2668, 0.5, 0.6657], ["O", "1a", 0, 0, 0], ["O", "1h", 0.5, 0.5, 0.5], ["O", "2m", 0.0203, 0, 0.6663], ["O", "2n", 0.5054, 0.5, 0.8282]], "relaxed_in": "r²SCAN+rVV10", "before_relaxation": {"source": "a calculated one from the Alexandria database", "space_group": "P2/m", "cell": {"a": 6.519, "b": 4.358, "c": 19.501, "beta": 91.31}, "sites": [["Rb", "2m", 0.283, 0, 0.8874], ["Rb", "2m", 0.3111, 0, 0.2301], ["Rb", "2m", 0.3335, 0, 0.5697], ["Rb", "2n", 0.1664, 0.5, 0.3986], ["Rb", "2n", 0.2126, 0.5, 0.0581], ["K", "2n", 0.1918, 0.5, 0.73], ["O", "1a", 0, 0, 0], ["O", "1h", 0.5, 0.5, 0.5], ["O", "2m", 0.0163, 0, 0.6712], ["O", "2n", 0.4882, 0.5, 0.8303]]}}, "notes_on_the_results": {"notes": ["DFT reaches this structure both by itself and after a learned potential has taken the relaxation's first steps. No distortion of lower symmetry was looked for, except any that an order of spins or orbitals brings, so the crystal may be unstable against one.", "The crystal's relaxation moved far from the starting structure.", "No moments survive from a start with parallel spins.", "The band gap is indirect, from the zone-boundary point k = (0, 0.5, 0.5) to Γ. The least direct gap lies at Γ. Here k is in the reciprocal axes of the conventional cell."], "on_the_method": {"known_error": "On compounds with a large volume per atom in our tests, it missed measured formation enthalpies by 0.06 eV per atom and volumes by 1.7% on average. Its competing phases and elements may have used any of our builds. Put on one zero, their energies agreed within 0.13 meV per atom in nine of ten, but about one magnetic run in fifty ended in another state."}}, "run_times": {"relaxation_and_ground_state": ["The learned potential PET-MAD, first guess at the structure, which DFT may not use (18 atoms): 13 s on 4 vCPUs (Intel Xeon).", "r²SCAN+rVV10 single point, 3 runs (18 atoms): from 10 s to 15 s (both of those: 18 k-points, spin-polarised) on 16 vCPUs (Intel Xeon), summing to 39 s.", "r²SCAN+rVV10 relaxation, 4 runs (18 atoms): from 3 s (24 k-points, 2 steps) to 40 s (40 k-points, 15 steps) on 16 vCPUs, summing to 77 s.", "r²SCAN+rVV10 single point with band energies, 2 runs (18 atoms, 24 k-points): 4 s (bands at 19 k-points) and 7 s (bands at 69 k-points) on 16 vCPUs (AMD EPYC).", "r²SCAN+rVV10 single point with band energies (18 atoms, 24 k-points, bands at 9 k-points): 21 s on 4 vCPUs (Intel Xeon).", "Together these used 36 vCPU-minutes."]}}